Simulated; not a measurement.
{"formula": "Mg30MnFeO32", "space_group": "Pmmm", "property": "Bader charges", "method": {"name": "r²SCAN+U (U = 1.7 eV on Mn and 2.5 eV on Fe), with Bader's analysis of the density", "program": "our DFT code", "known_error": "In our tests on over 100 crystals, our DFT code's and VASP's mean charges of an element differed by 0.01 e in the median, and by about 0.3 e at most, in perchlorates, where our DFT code's match a calculation with all the electrons."}, "notes": ["Sites are numbered by element in the order of the structure's list, and are given only where an element's atoms differ by 0.05 e or more.", "A Bader charge is not an oxidation state: in a salt it's usually smaller, and in an alloy it also counts how the atoms share the space.", "Our own script averages the atoms' charges, and gives any maximum of the density on a bond between two like atoms of a non-metal or metalloid to those atoms.", "The remaining notes are on the crystal's structure and ground state.", "In our tests on oxides, the gap in r²SCAN with a U missed measured ones by 0.5 eV on average, and was about as often too wide as too narrow.", "r²SCAN+U can choose the wrong magnetic order, or give one to a crystal that really has none.", "With a U, an order of the d orbitals can distort a crystal far more than it really does."], "caution": "The crystal's structure or ground state is in some doubt; see the notes after the results.", "values": {"mean_charges_e": {"Mg": 1.74, "Mn": 1.46, "Fe": 1.39, "O": -1.72}, "charges_of_unlike_sites_e": {"O1": -1.74, "O2": -1.7, "O3": -1.74, "O4": -1.68, "O5": -1.74, "O6": -1.69, "O7": -1.74, "O8": -1.7, "O9": -1.74, "O10": -1.69, "O11": -1.7, "O12": -1.74, "O13": -1.74}, "mean_basin_volumes_Å3": {"Mg": 4.5, "Mn": 9.0, "Fe": 9.0, "O": 14.0}}, "structure": {"cell": {"a": 8.421, "b": 8.446, "c": 8.446}, "sites": [["Mg", "1a", 0, 0, 0], ["Mg", "1b", 0.5, 0, 0], ["Mg", "1c", 0, 0, 0.5], ["Mg", "1e", 0, 0.5, 0], ["Mg", "1f", 0.5, 0.5, 0], ["Mg", "1h", 0.5, 0.5, 0.5], ["Mg", "4u", 0, 0.2502, 0.2501], ["Mg", "4v", 0.5, 0.251, 0.249], ["Mg", "4w", 0.2488, 0, 0.2488], ["Mg", "4x", 0.2499, 0.5, 0.2486], ["Mg", "4y", 0.2497, 0.2499, 0], ["Mg", "4z", 0.249, 0.2496, 0.5], ["Mn", "1d", 0.5, 0, 0.5], ["Fe", "1g", 0, 0.5, 0.5], ["O", "2i", 0.2495, 0, 0], ["O", "2j", 0.2445, 0, 0.5], ["O", "2k", 0.2508, 0.5, 0], ["O", "2l", 0.2493, 0.5, 0.5], ["O", "2m", 0, 0.2494, 0], ["O", "2n", 0, 0.244, 0.5], ["O", "2o", 0.5, 0.2509, 0], ["O", "2p", 0.5, 0.2571, 0.5], ["O", "2q", 0, 0, 0.2483], ["O", "2r", 0, 0.5, 0.2431], ["O", "2s", 0.5, 0, 0.2434], ["O", "2t", 0.5, 0.5, 0.2496], ["O", "8A", 0.2502, 0.2501, 0.2505]], "relaxed_in": "r²SCAN+U (U = 1.7 eV on Mn and 2.5 eV on Fe)", "starting_structure": "a calculated one from the Materials Project"}, "ground_state": {"method": "r²SCAN+U", "program": "our DFT code", "energy_above_hull_meV_per_atom": 7, "magnetic_order": "ferrimagnetic", "kind_of_order_is_decided_in_this_method": false}, "notes_on_the_results": {"notes": ["The remaining notes are on the crystal's structure and ground state.", "The crystal's structure is within 0.1 Å of space group P4/mmm.", "The crystal's relaxation began in space group P4/mmm with 64 atoms in the primitive cell, and didn't keep that symmetry.", "The lowest calculated mixture of competing phases rests on the fitted energy of Fe, with which that metal's compounds are usually off by 0.1 eV for each of its atoms, and seldom by over 0.3. Alloys and other metal-rich compounds of Fe are left out in r²SCAN+U, and one of them might lower the mixture.", "The magnetic order is undecided, since the lowest states are too close to rank with confidence."]}, "run_times": {"this_property": ["Our DFT code, r²SCAN+U single point with Bader charges (64 atoms, 96 k-points, spin-polarised): 2.0 min on 16 vCPUs (AMD EPYC)."]}}